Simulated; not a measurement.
{"formula": "CoMn4O8", "space_group": "R-3m", "property": "refractive index and optical absorption", "method": {"name": "r²SCAN+U by independent particles, moved to HSE06's gap, without excitons, local fields, phonons or spin–orbit coupling", "program": "dft", "known_error": "We have no test on magnets, and in our tests on 54 other crystals with direct gaps over 1.2 eV, it missed the refractive index measured below the gap by 3% on average."}, "notes": ["In a magnet one shift for all transitions is crude, and those within an ion's own shell, which colour many such crystals, are missing.", "The onsets share the error of HSE06's gap. In our tests on 44 magnetic insulators of 3d metals, HSE06 missed the measured gap, mostly an edge of absorption, by 0.7 eV on average, and was usually too wide.", "Coordinates of k are in the reciprocal axes of the conventional cell.", "The remaining notes are on the crystal's structure and ground state.", "In our tests on oxides, the gap in r²SCAN with a U missed measured ones by 0.5 eV on average, and was about as often too wide as too narrow.", "r²SCAN+U can choose the wrong magnetic order, or give one to a crystal that really has none."], "values": {"refractive_index_at_long_wavelengths": 2.33, "electronic_permittivity": 5.43, "refractive_index_at_589_nm": 2.54, "refractive_index_at_589_nm_by_polarisation": {"across c": 2.65, "along c": 2.29}, "birefringence_at_long_wavelengths": 0.291, "birefringence_at_589_nm": 0.359, "abbe_number": null, "onset_of_direct_absorption_at_1_per_μm_eV": 2.43, "onset_above_band_gap_eV": 0.27, "onset_of_direct_absorption_at_10_per_μm_eV": 2.76, "direct_absorption_at_589_nm_per_μm": 0, "efficiency_of_an_ideal_solar_cell_0.5_μm_thick_by_direct_absorption_percent": 12.9}, "structure": {"cell": {"a": 5.802, "c": 15.534}, "sites": [["Co", "3a", 0, 0, 0], ["Mn", "3b", 0, 0, 0.5], ["Mn", "9e", 0.5, 0, 0], ["O", "6c", 0, 0, 0.2708], ["O", "18h", 0.1535, 0.8465, 0.6013]], "relaxed_in": "r²SCAN+U (U = 2.3 eV on Co and 1.7 eV on Mn)", "starting_structure": "a calculated one from the Alexandria database"}, "ground_state": {"method": "r²SCAN+U", "program": "dft", "energy_above_hull_meV_per_atom": 66, "magnetic_order": "ferrimagnetic"}, "notes_on_the_results": {"notes": ["Every transition is moved up by 0.82 eV, which makes the least direct gap 2.21 eV, as in HSE06. The band gap in HSE06 is 2.16 eV, and without phonons nothing is absorbed between the two.", "The transition across r²SCAN+U's least direct gap, at the zone-boundary point k = (0, 0.5, 1), is weak: its Kane energy 2|p|²/m is 0.02 eV, as a mean over polarisations (0.02 across c and 0.00 along c). The first transition at that point whose mean Kane energy is 1 eV or more lies 1.64 eV higher.", "Some polarisation reaches 1 per μm at 2.40 eV, and at 2.54 eV all of them do, a spread of 0.14 eV. By axis, it is first reached at 2.54 eV across c and 2.40 eV along c.", "Up to 9 eV, the mean ε₂, smoothed by 0.1 eV, has peaks of 2.4 at 2.9 eV, 7.0 at 4.5 eV, 6.5 at 6.2 eV and 4.5 at 7.6 eV.", "The mean index rises by 0.2572 from 656 to 486 nm, for an Abbe number of 6.0, which doesn't count, since the crystal absorbs at or near those wavelengths.", "Sunlight (AM1.5G) offers 11.3 mA/cm² above the band gap of 2.16 eV, of which a film 500 nm thick on a mirror, with no reflection at its front, absorbs 7.6. With only the radiative loss of a perfect absorber with that gap, a film's efficiency would be 12.9%."]}, "run_times": {"this_property": ["HSE06 single point with band energies (13 atoms, 4×4×4 k-mesh, bands at 1 k-point, spin-polarised): 28 s on 16 vCPUs (AMD EPYC).", "r²SCAN+U single point with independent-particle optics (13 atoms, 320 k-points, 129 bands, k·p interpolation between the k-points, spin-polarised): 2.3 min on 4 vCPUs (AMD EPYC).", "r²SCAN+U single point with independent-particle optics (13 atoms, 320 k-points, 1 k-point for the optics, 42 empty bands, spin-polarised): 63 s on 4 vCPUs (AMD EPYC).", "Together these used 21 vCPU-minutes."]}}